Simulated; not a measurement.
{"formula": "PdAgGa4", "space_group": "Fddd", "property": "electric field gradients and quadrupole couplings", "method": {"name": "r²SCAN", "program": "our DFT code", "known_error": "In our tests on 74 crystals, 83 quadrupole couplings of various elements lay typically 10% from the measured ones, and within 25% four times in five, though small ones can be far off."}, "notes": ["The gradients are for atoms at rest. Vzz is the tensor's principal value of largest size. A coupling is the size of eQVzz/h, for the isotope's tabulated quadrupole moment Q (Stone, IAEA, INDC(NDS)-0833, 2021).", "The gradient at Pd is what is left of large parts that cancel. In our repeats of gradients over 0.3 × 10²¹ V/m² that passed our other checks, our DFT code's and VASP's sizes differed by over a quarter at 3 of 36 sites of Pd and 12 of 55 of Pt."], "caution": "Some of these results are doubtful; see the notes after them.", "structure": {"origin_choice": 2, "cell": {"a": 7.231, "b": 8.737, "c": 13.47}, "sites": [["Pd", "8a", 0.125, 0.125, 0.125], ["Ag", "8b", 0.125, 0.125, 0.625], ["Ga", "32h", 0.1194, 0.3712, 0.2315]], "relaxed_in": "r²SCAN", "starting_structure": "a calculated one from the Alexandria database"}, "values": {"sites": {"Pd": {"Vzz_1e21_V_per_m2": 4.13, "asymmetry": 0.0, "isotope": "105Pd", "quadrupole_coupling_size_MHz": 65.9, "highest_NQR_line_MHz": 19.8}, "Ag": {"Vzz_1e21_V_per_m2": 6.94, "asymmetry": 0.13}, "Ga": {"Vzz_1e21_V_per_m2": 6.26, "asymmetry": 0.37, "Vzz_axis": "at 85° to its shortest bond (to Pd)", "isotope": "69Ga", "quadrupole_coupling_size_MHz": 25.9, "highest_NQR_line_MHz": 13.2}}}, "ground_state": {"method": "r²SCAN", "program": "our DFT code", "energy_above_hull_meV_per_atom": 60, "magnetic_order": "none"}, "notes_on_the_results": {"notes": ["By Löwdin's projections, Ga's p orbital along the axis of Vzz holds 0.59 electrons, and the two across it 0.75 each on average. These counts move charge from anions to cations, so they compare only between sites with like neighbours, and to about 0.03 electron. In our tests an imbalance of under 0.2 electron followed the gradient poorly.", "At Pd and Ag, a coarser mesh of k-points may change the gradient by up to a quarter, or by 0.04 × 10²¹ V/m² where it is small."]}, "run_times": {"this_property": ["Our DFT code, r²SCAN single point with electric field gradients, 2 runs (12 atoms): 11 s (432 k-points) and 14 s (972 k-points) on 16 vCPUs.", "Our DFT code, r²SCAN single point (12 atoms, 392 k-points): 87 s on 4 vCPUs (Intel Xeon).", "Together these used 12 vCPU-minutes."]}}